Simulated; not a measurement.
{"formula": "LiTl3Mn2Cl9", "space_group": "P-3m1", "property": "magnetocrystalline anisotropy and orbital moments", "method": {"name": "r²SCAN with spin–orbit coupling, by second variation with a local stand-in for r²SCAN's exchange–correlation kernel in the spins' response", "program": "dft", "known_error": "On 20 ferromagnetic metals in our tests, given their measured structures and orders, it had the measured easy direction for 15 and the anisotropy constant within a factor of two for 10, but another order can reverse its sign."}, "notes": ["The finest k-mesh has 1,080 points, with 199 empty bands and a smearing of 0.1 eV.", "The remaining notes are on the crystal's structure and ground state.", "r²SCAN+U can choose the wrong magnetic order, or give one to a crystal that really has none."], "caution": "The crystal's structure or ground state is in some doubt; see the notes after the results.", "values": {"anisotropy_constant_MJ_per_m3": null}, "structure": {"cell": {"a": 7.001, "c": 8.614}, "sites": [["Li", "1a", 0, 0, 0], ["Tl", "1b", 0, 0, 0.5], ["Tl", "2d", "1/3", "2/3", 0.1468], ["Mn", "2d", "1/3", "2/3", 0.6714], ["Cl", "3f", 0.5, 0, 0.5], ["Cl", "6i", 0.1685, 0.8315, 0.8272]], "relaxed_in": "r²SCAN+U (U = 1.7 eV on Mn)", "starting_structure": "a calculated one from the Alexandria database"}, "ground_state": {"method": "r²SCAN+U", "program": "dft", "energy_above_hull_meV_per_atom": 35, "magnetic_order": "ferromagnetic"}, "notes_on_the_results": {"notes": ["None of the figures below is given as a value, since it is an oxide or a halide that comes out as a metal, which is often false and then spoils the anisotropy.", "Spin–orbit coupling is added to the collinear state by second variation. In r²SCAN the spin moments within atomic spheres are Mn 4.08 μB. This calculation leaves out the U, so its moments and gap differ from the ground state's. The net spin moment gives μ₀M = 0.29 T.", "The spins come out lying in the plane at right angles to c. Along c they cost 0.0009 meV per magnetic atom more, so K = −0.0008 MJ/m³, to within about 0.0002 from the k-points and their smearing.", "Orbital moments within atomic spheres are all under 0.002 μB.", "The remaining notes are on the crystal's structure and ground state.", "The ground state's Fermi level lies about 0.3 eV below a gap of about 3.1 eV, with 1 hole between them for every 15 atoms.", "The crystal comes out as a metal with its U, which suits insulators: a U favours moments, and an order of charges or orbitals that would open a gap can be missed."]}, "run_times": {"this_property": ["r²SCAN single point with force-theorem magnetic anisotropy, 2 runs (15 atoms, 135 k-points, spin-polarised): 70 s and 2.5 min (1,080-point k-mesh for the non-self-consistent bands) on 16 vCPUs (Intel Xeon).", "pymatgen, Ewald sums of magnetic dipoles: 1 s on 4 vCPUs (AMD EPYC).", "Together these used 59 vCPU-minutes."]}}